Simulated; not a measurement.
{"material": "amorphous Ti₀.₇Ga₀.₃O₁.₃₅N₀.₃₄ on 4H-SiC", "family": "amorphous insulators on GaN and silicon carbide", "design": {"channel": "4H-SiC", "host": "Ti", "guest": "Ga", "share": 0.3, "nitrogen": 0.2}, "what": "one periodic stack of amorphous Ti₀.₇Ga₀.₃O₁.₃₅N₀.₃₄ and 4H-SiC(0001), with two interfaces", "formula": "Ga12Ti28C120H24N16O62Si120", "method": "Quenched from the melt with the learned potential PET-MAD, and partly relaxed in r²SCAN with the channel's inner planes held. The barriers use this stack's line-up, HSE06 edges for the channel, and dielectric-dependent PBE0 edges for the vibrating glass. The channel is two mirrored halves, whose backs are capped with hydrogen and face each other across a gap.", "check_against_measurements": {"summary": "Barriers for holes were compared with 18 photoemission values from three groups, mostly of simple oxides on GaN. A change of insulator within one group's values was 0.63 eV off, against 1.03 eV for predicting no change, but among the metal oxides alone it was hardly better than predicting no change. Barriers for electrons failed the same check (1.6 eV off, no better than no change), and oxynitrides, the interface's own dipole and the other properties are unchecked.", "properties": {"barrier for holes": {"bar": "missed, with an error in a change of 0.63 eV, where 0.5 was allowed and predicting no change gives 1.03", "least_change_taken_as_resolved": "0.65 eV"}}, "failed": {"barrier for electrons": "an error in a change of 1.63 eV, against a bar of 0.50 and 1.60 for predicting no change"}}, "known_limit": "Against 12 measured cases on GaN and SiC, ten of this method's conduction edges were within about 0.8 eV, as often high as low. MgO's was about 3 eV too low, and that of an oxide of Al and Ti 1.5 eV too high. So a change in the barrier for electrons between insulators was no better than predicting none.", "caveats": ["By our own rule, a cell is partly crystallised if its cations' strongest Bragg peak is over half a perfect crystal's. Glassy ones have 0.15 to 0.4 of it, and some lie between.", "The hybrid's gaps of these glasses can miss those of real films by about 2 eV either way. Silica's is 9.9 eV against a measured 8.9 (Afanas'ev and Stesmans, 2000), and MgO's barriers on GaN are 2.3 eV for holes and 0.1 for electrons, against a measured 1.2 and 2.8 (Supardan and colleagues, 2019)."], "quench_ps": 14.1, "partly_crystallised": false, "strongest_bragg_peak_of_the_cations": 0.312, "barriers_ev": {"electrons": -0.325, "holes": 1.1}, "r2scan_gap_at_one_k_point_ev": 1.846, "largest_force_left_ev_angstrom": 0.111, "structure_from_learned_potential": {"lattice_angstrom": [[9.228, 5.328, 0.0], [-9.228, 5.328, 0.0], [0.0, 0.0, 45.112]], "sites_fractional": [["Si", 0.9974, 0.5042, 0.6076], ["Si", 0.1657, 0.8383, 0.6086], ["Si", 0.0016, 0.0076, 0.6079], ["Si", 0.168, 0.3388, 0.6085], ["Si", 0.3331, 0.6733, 0.6088], ["Si", 0.3419, 0.1766, 0.6103], ["Si", 0.5039, 0.5091, 0.6067], ["Si", 0.6685, 0.8392, 0.6064], ["Si", 0.5018, 0.0061, 0.6084], ["Si", 0.6675, 0.3442, 0.608], ["Si", 0.8348, 0.6769, 0.6062], ["Si", 0.835, 0.1729, 0.6066], ["C", 0.1658, 0.6707, 0.5942], ["C", 0.335, 0.0056, 0.5953], ["C", 0.1718, 0.1731, 0.5951], ["C", 0.3342, 0.5063, 0.5947], ["C", 0.5001, 0.8384, 0.5939], ["C", 0.5013, 0.3405, 0.5934], ["C", 0.6686, 0.6739, 0.5923], ["C", 0.8353, 0.0061, 0.5929], ["C", 0.6672, 0.1743, 0.5942], ["C", 0.8339, 0.5078, 0.5936], ["C", 0.0024, 0.8407, 0.5933], ["C", 0.0017, 0.339, 0.5939], ["Si", 0.1665, 0.6673, 0.5521], ["Si", 0.3336, 0.0011, 0.5525], ["Si", 0.1681, 0.1678, 0.5525], ["Si", 0.3332, 0.501, 0.5522], ["Si", 0.4996, 0.8341, 0.5519], ["Si", 0.4998, 0.334, 0.5518], ["Si", 0.667, 0.6678, 0.5511], ["Si", 0.8337, 0.0009, 0.5515], ["Si", 0.6663, 0.1678, 0.552], ["Si", 0.8333, 0.5012, 0.5517], ["Si", 0.0006, 0.8346, 0.5517], ["Si", 0.0004, 0.3342, 0.5518], ["C", 0.1667, 0.5, 0.5378], ["C", 0.3333, 0.8333, 0.5378], ["C", 0.1667, 1.0, 0.5378], ["C", 0.3333, 0.3333, 0.5378], ["C", 0.5, 0.6667, 0.5378], ["C", 0.5, 0.1667, 0.5378], ["C", 0.6667, 0.5, 0.5378], ["C", 0.8333, 0.8333, 0.5378], ["C", 0.6667, 1.0, 0.5378], ["C", 0.8333, 0.3333, 0.5378], ["C", 0.0, 0.6667, 0.5378], ["C", 0.0, 0.1667, 0.5378], ["Si", 0.1667, 0.5, 0.4958], ["Si", 0.3333, 0.8333, 0.4958], ["Si", 0.1667, 1.0, 0.4958], ["Si", 0.3333, 0.3333, 0.4958], ["Si", 0.5, 0.6667, 0.4958], ["Si", 0.5, 0.1667, 0.4958], ["Si", 0.6667, 0.5, 0.4958], ["Si", 0.8333, 0.8333, 0.4958], ["Si", 0.6667, 1.0, 0.4958], ["Si", 0.8333, 0.3333, 0.4958], ["Si", 0.0, 0.6667, 0.4958], ["Si", 0.0, 0.1667, 0.4958], ["C", 0.1667, 0.6667, 0.4819], ["C", 0.3333, 0.0, 0.4819], ["C", 0.1667, 0.1667, 0.4819], ["C", 0.3333, 0.5, 0.4819], ["C", 0.5, 0.8333, 0.4819], ["C", 0.5, 0.3333, 0.4819], ["C", 0.6667, 0.6667, 0.4819], ["C", 0.8333, 0.0, 0.4819], ["C", 0.6667, 0.1667, 0.4819], ["C", 0.8333, 0.5, 0.4819], ["C", 0.0, 0.8333, 0.4819], ["C", 0.0, 0.3333, 0.4819], ["Si", 0.1667, 0.6667, 0.44], ["Si", 0.3333, 0.0, 0.44], ["Si", 0.1667, 0.1667, 0.44], ["Si", 0.3333, 0.5, 0.44], ["Si", 0.5, 0.8333, 0.44], ["Si", 0.5, 0.3333, 0.44], ["Si", 0.6667, 0.6667, 0.44], ["Si", 0.8333, 0.0, 0.44], ["Si", 0.6667, 0.1667, 0.44], ["Si", 0.8333, 0.5, 0.44], ["Si", 0.0, 0.8333, 0.44], ["Si", 0.0, 0.3333, 0.44], ["C", 1.0, 0.5, 0.4262], ["C", 0.1667, 0.8333, 0.4262], ["C", 0.0, 0.0, 0.4262], ["C", 0.1667, 0.3333, 0.4262], ["C", 0.3333, 0.6667, 0.4262], ["C", 0.3333, 0.1667, 0.4262], ["C", 0.5, 0.5, 0.4262], ["C", 0.6667, 0.8333, 0.4262], ["C", 0.5, 1.0, 0.4262], ["C", 0.6667, 0.3333, 0.4262], ["C", 0.8333, 0.6667, 0.4262], ["C", 0.8333, 0.1667, 0.4262], ["Si", 1.0, 0.5, 0.3842], ["Si", 0.1667, 0.8333, 0.3842], ["Si", 0.0, 0.0, 0.3842], ["Si", 0.1667, 0.3333, 0.3842], ["Si", 0.3333, 0.6667, 0.3842], ["Si", 0.3333, 0.1667, 0.3842], ["Si", 0.5, 0.5, 0.3842], ["Si", 0.6667, 0.8333, 0.3842], ["Si", 0.5, 1.0, 0.3842], ["Si", 0.6667, 0.3333, 0.3842], ["Si", 0.8333, 0.6667, 0.3842], ["Si", 0.8333, 0.1667, 0.3842], ["C", 0.1667, 0.6667, 0.3702], ["C", 0.3333, 0.0, 0.3702], ["C", 0.1667, 0.1667, 0.3702], ["C", 0.3333, 0.5, 0.3702], ["C", 0.5, 0.8333, 0.3702], ["C", 0.5, 0.3333, 0.3702], ["C", 0.6667, 0.6667, 0.3702], ["C", 0.8333, 0.0, 0.3702], ["C", 0.6667, 0.1667, 0.3702], ["C", 0.8333, 0.5, 0.3702], ["C", 0.0, 0.8333, 0.3702], ["C", 0.0, 0.3333, 0.3702], ["H", 0.1667, 0.6667, 0.3465], ["H", 0.3333, 0.0, 0.3465], ["H", 0.1667, 0.1667, 0.3465], ["H", 0.3333, 0.5, 0.3465], ["H", 0.5, 0.8333, 0.3465], ["H", 0.5, 0.3333, 0.3465], ["H", 0.6667, 0.6667, 0.3465], ["H", 0.8333, 0.0, 0.3465], ["H", 0.6667, 0.1667, 0.3465], ["H", 0.8333, 0.5, 0.3465], ["H", 0.0, 0.8333, 0.3465], ["H", 0.0, 0.3333, 0.3465], ["Si", 0.0013, 0.5026, 0.0007], ["Si", 0.1648, 0.836, 0.0006], ["Si", 0.0013, 0.003, 0.0003], ["Si", 0.1695, 0.3332, 1.0], ["Si", 0.3304, 0.6644, 0.999], ["Si", 0.333, 0.1676, 0.0002], ["Si", 0.5004, 0.5013, 0.9992], ["Si", 0.6652, 0.8346, 0.0], ["Si", 0.4951, 0.9976, 0.0003], ["Si", 0.6644, 0.3345, 0.0012], ["Si", 0.8334, 0.6714, 0.0001], ["Si", 0.833, 0.1664, 0.001], ["C", 0.1665, 0.6687, 0.0137], ["C", 0.332, 0.0008, 0.0145], ["C", 0.1667, 0.1671, 0.0145], ["C", 0.3338, 0.5007, 0.0138], ["C", 0.4979, 0.8322, 0.0136], ["C", 0.4993, 0.3349, 0.0141], ["C", 0.6656, 0.6682, 0.0137], ["C", 0.8328, 0.0002, 0.0138], ["C", 0.6649, 0.1661, 0.0138], ["C", 0.8332, 0.5023, 0.0138], ["C", 0.9992, 0.8357, 0.0144], ["C", 0.001, 0.3344, 0.0137], ["Si", 0.1669, 0.667, 0.0557], ["Si", 0.3331, 0.0001, 0.056], ["Si", 0.1668, 0.1667, 0.056], ["Si", 0.3336, 0.5002, 0.0556], ["Si", 0.4994, 0.8328, 0.0556], ["Si", 0.4997, 0.3337, 0.0559], ["Si", 0.6662, 0.6669, 0.0557], ["Si", 0.8332, 0.9999, 0.0559], ["Si", 0.6661, 0.1663, 0.0559], ["Si", 0.8334, 0.5007, 0.0558], ["Si", 0.9999, 0.8339, 0.056], ["Si", 0.0005, 0.3336, 0.0558], ["C", 0.1667, 0.5, 0.0696], ["C", 0.3333, 0.8333, 0.0696], ["C", 0.1667, 1.0, 0.0696], ["C", 0.3333, 0.3333, 0.0696], ["C", 0.5, 0.6667, 0.0696], ["C", 0.5, 0.1667, 0.0696], ["C", 0.6667, 0.5, 0.0696], ["C", 0.8333, 0.8333, 0.0696], ["C", 0.6667, 1.0, 0.0696], ["C", 0.8333, 0.3333, 0.0696], ["C", 0.0, 0.6667, 0.0696], ["C", 0.0, 0.1667, 0.0696], ["Si", 0.1667, 0.5, 0.1116], ["Si", 0.3333, 0.8333, 0.1116], ["Si", 0.1667, 1.0, 0.1116], ["Si", 0.3333, 0.3333, 0.1116], ["Si", 0.5, 0.6667, 0.1116], ["Si", 0.5, 0.1667, 0.1116], ["Si", 0.6667, 0.5, 0.1116], ["Si", 0.8333, 0.8333, 0.1116], ["Si", 0.6667, 1.0, 0.1116], ["Si", 0.8333, 0.3333, 0.1116], ["Si", 0.0, 0.6667, 0.1116], ["Si", 0.0, 0.1667, 0.1116], ["C", 0.1667, 0.6667, 0.1256], ["C", 0.3333, 0.0, 0.1256], ["C", 0.1667, 0.1667, 0.1256], ["C", 0.3333, 0.5, 0.1256], ["C", 0.5, 0.8333, 0.1256], ["C", 0.5, 0.3333, 0.1256], ["C", 0.6667, 0.6667, 0.1256], ["C", 0.8333, 0.0, 0.1256], ["C", 0.6667, 0.1667, 0.1256], ["C", 0.8333, 0.5, 0.1256], ["C", 0.0, 0.8333, 0.1256], ["C", 0.0, 0.3333, 0.1256], ["Si", 0.1667, 0.6667, 0.1675], ["Si", 0.3333, 0.0, 0.1675], ["Si", 0.1667, 0.1667, 0.1675], ["Si", 0.3333, 0.5, 0.1675], ["Si", 0.5, 0.8333, 0.1675], ["Si", 0.5, 0.3333, 0.1675], ["Si", 0.6667, 0.6667, 0.1675], ["Si", 0.8333, 0.0, 0.1675], ["Si", 0.6667, 0.1667, 0.1675], ["Si", 0.8333, 0.5, 0.1675], ["Si", 0.0, 0.8333, 0.1675], ["Si", 0.0, 0.3333, 0.1675], ["C", 1.0, 0.5, 0.1813], ["C", 0.1667, 0.8333, 0.1813], ["C", 0.0, 0.0, 0.1813], ["C", 0.1667, 0.3333, 0.1813], ["C", 0.3333, 0.6667, 0.1813], ["C", 0.3333, 0.1667, 0.1813], ["C", 0.5, 0.5, 0.1813], ["C", 0.6667, 0.8333, 0.1813], ["C", 0.5, 1.0, 0.1813], ["C", 0.6667, 0.3333, 0.1813], ["C", 0.8333, 0.6667, 0.1813], ["C", 0.8333, 0.1667, 0.1813], ["Si", 1.0, 0.5, 0.2233], ["Si", 0.1667, 0.8333, 0.2233], ["Si", 0.0, 0.0, 0.2233], ["Si", 0.1667, 0.3333, 0.2233], ["Si", 0.3333, 0.6667, 0.2233], ["Si", 0.3333, 0.1667, 0.2233], ["Si", 0.5, 0.5, 0.2233], ["Si", 0.6667, 0.8333, 0.2233], ["Si", 0.5, 1.0, 0.2233], ["Si", 0.6667, 0.3333, 0.2233], ["Si", 0.8333, 0.6667, 0.2233], ["Si", 0.8333, 0.1667, 0.2233], ["C", 0.1667, 0.6667, 0.2372], ["C", 0.3333, 0.0, 0.2372], ["C", 0.1667, 0.1667, 0.2372], ["C", 0.3333, 0.5, 0.2372], ["C", 0.5, 0.8333, 0.2372], ["C", 0.5, 0.3333, 0.2372], ["C", 0.6667, 0.6667, 0.2372], ["C", 0.8333, 0.0, 0.2372], ["C", 0.6667, 0.1667, 0.2372], ["C", 0.8333, 0.5, 0.2372], ["C", 0.0, 0.8333, 0.2372], ["C", 0.0, 0.3333, 0.2372], ["H", 0.1667, 0.6667, 0.261], ["H", 0.3333, 0.0, 0.261], ["H", 0.1667, 0.1667, 0.261], ["H", 0.3333, 0.5, 0.261], ["H", 0.5, 0.8333, 0.261], ["H", 0.5, 0.3333, 0.261], ["H", 0.6667, 0.6667, 0.261], ["H", 0.8333, 0.0, 0.261], ["H", 0.6667, 0.1667, 0.261], ["H", 0.8333, 0.5, 0.261], ["H", 0.0, 0.8333, 0.261], ["H", 0.0, 0.3333, 0.261], ["N", 0.1535, 0.834, 0.647], ["Ti", 0.6683, 0.5975, 0.6707], ["O", 0.8331, 0.0941, 0.802], ["O", 0.5301, 0.9703, 0.804], ["O", 0.7149, 0.3034, 0.8004], ["O", 0.8359, 0.2712, 0.7553], ["O", 0.0102, 0.6797, 0.9182], ["O", 0.6671, 0.3637, 0.644], ["N", 0.1091, 0.6175, 0.6969], ["N", 0.6659, 0.0011, 0.9153], ["O", 0.7674, 0.7751, 0.8037], ["N", 0.4297, 0.6552, 0.7964], ["O", 0.9669, 0.3256, 0.6971], ["Ti", 0.3344, 0.5106, 0.9345], ["O", 0.8237, 0.1888, 0.8668], ["Ti", 0.66, 0.1663, 0.8827], ["O", 0.0427, 0.0471, 0.8068], ["O", 0.6709, 0.8478, 0.643], ["Ti", 0.4694, 0.8198, 0.7757], ["O", 0.4278, 0.1443, 0.7054], ["O", 0.1821, 0.3273, 0.9638], ["Ti", 0.3509, 0.0252, 0.9369], ["O", 0.9973, 0.1652, 0.9162], ["O", 0.5155, 0.0084, 0.6454], ["Ti", 0.9189, 0.4743, 0.682], ["Ti", 0.9416, 0.4499, 0.7758], ["Ti", 0.6797, 0.0068, 0.6606], ["O", 0.9945, 0.4955, 0.8679], ["O", 0.8326, 0.6968, 0.643], ["N", 0.3269, 0.832, 0.9172], ["O", 0.8235, 0.587, 0.6929], ["Ga", 0.2749, 0.4843, 0.7794], ["Ga", 0.3843, 0.9831, 0.825], ["O", 0.0137, 0.3861, 0.8071], ["Ga", 0.161, 0.6465, 0.9339], ["O", 0.9467, 0.8515, 0.757], ["O", 0.9268, 0.575, 0.7482], ["Ti", 0.0672, 0.0248, 0.7302], ["O", 0.2397, 0.0729, 0.7534], ["Ga", 0.6211, 0.8477, 0.7215], ["N", 0.3378, 0.1673, 0.9624], ["Ti", 0.8787, 0.9595, 0.7819], ["O", 0.4979, 0.1706, 0.9162], ["Ga", 0.8308, 0.3337, 0.9485], ["O", 0.4957, 0.0208, 0.8631], ["O", 0.6822, 0.6186, 0.7478], ["Ti", 0.802, 0.4924, 0.8837], ["Ti", 0.503, 0.837, 0.9335], ["N", 0.7076, 0.0172, 0.7012], ["Ti", 0.3809, 0.0169, 0.7351], ["O", 0.8372, 0.8384, 0.9202], ["Ti", 0.9979, 0.8235, 0.9354], ["O", 0.4766, 0.9832, 0.964], ["O", 0.004, 0.0115, 0.9637], ["Ti", 0.2435, 0.7595, 0.6708], ["O", 0.5318, 0.4297, 0.6936], ["O", 0.9488, 0.5976, 0.8056], ["N", 0.6606, 0.3332, 0.8631], ["O", 0.0954, 0.2923, 0.8564], ["Ga", 0.5064, 0.3365, 0.9376], ["O", 0.8379, 0.6909, 0.964], ["O", 0.2958, 0.8237, 0.7619], ["O", 0.3764, 0.1956, 0.6462], ["Ti", 0.2398, 0.6808, 0.7315], ["Ti", 0.5801, 0.3165, 0.8231], ["O", 0.1626, 0.3394, 0.6446], ["Ga", 0.2388, 0.1469, 0.7926], ["O", 0.6684, 0.8728, 0.763], ["O", 0.6317, 0.7024, 0.6978], ["O", 0.8288, 0.1641, 0.6431], ["O", 0.2047, 0.3057, 0.7969], ["Ti", 0.4564, 0.5308, 0.7199], ["N", 0.3895, 0.156, 0.8152], ["O", 0.8247, 0.3388, 0.9093], ["Ti", 0.588, 0.623, 0.784], ["O", 0.3287, 0.8686, 0.7062], ["Ti", 0.8245, 0.0116, 0.9324], ["O", 0.4146, 0.4587, 0.7574], ["O", 0.527, 0.5339, 0.6424], ["N", 0.2361, 0.8089, 0.8428], ["O", 0.996, 0.4969, 0.9639], ["Ti", 0.6575, 0.6527, 0.9336], ["Ga", 0.005, 0.8587, 0.6628], ["Ti", 0.5264, 0.2686, 0.6755], ["O", 0.9965, 0.004, 0.6438], ["O", 0.1565, 0.8392, 0.9643], ["Ga", 0.6923, 0.1339, 0.784], ["O", 0.9827, 0.8607, 0.7033], ["Ga", 0.0492, 0.6559, 0.8427], ["O", 0.3265, 0.6855, 0.645], ["Ti", 0.1241, 0.3098, 0.6839], ["O", 0.6661, 0.8436, 0.9631], ["N", 0.4288, 0.703, 0.733], ["Ti", 0.1672, 0.1768, 0.9348], ["Ti", 0.8619, 0.6845, 0.7317], ["O", 0.7198, 0.3069, 0.6946], ["O", 0.2813, 0.4522, 0.7033], ["N", 0.3207, 0.6524, 0.961], ["Ti", 0.0241, 0.2314, 0.8184], ["O", 0.6689, 0.5033, 0.9142], ["N", 0.6097, 0.5009, 0.8117], ["Ti", 0.8074, 0.6385, 0.8206], ["O", 0.9774, 0.4943, 0.6439], ["O", 0.5539, 0.0662, 0.7506], ["Ga", 0.3322, 0.8541, 0.8774], ["O", 0.8324, 0.1696, 0.9642], ["O", 0.9673, 0.0908, 0.7499], ["Ga", 0.7829, 0.2036, 0.7168], ["O", 0.1605, 0.4847, 0.9135], ["N", 0.5093, 0.5042, 0.9609], ["O", 0.3243, 0.3272, 0.9176], ["N", 0.8717, 0.6566, 0.8589], ["O", 0.1639, 0.0014, 0.9197], ["N", 0.5024, 0.668, 0.9168], ["Ti", 0.003, 0.3391, 0.8836], ["O", 0.6689, 0.3351, 0.9644], ["O", 0.14, 0.5174, 0.7593], ["O", 0.123, 0.1549, 0.6992]]}, "structure_after_r2scan": {"lattice_angstrom": [[9.228, 5.328, 0.0], [-9.228, 5.328, 0.0], [0.0, 0.0, 45.112]], "sites_fractional": [["Si", 0.998, 0.4988, 0.6067], ["Si", 0.1655, 0.8323, 0.6083], ["Si", 0.0002, 0.0013, 0.6077], ["Si", 0.167, 0.3325, 0.6083], ["Si", 0.3335, 0.6693, 0.6076], ["Si", 0.3399, 0.1698, 0.6091], ["Si", 0.5026, 0.5038, 0.6066], ["Si", 0.6673, 0.8373, 0.6063], ["Si", 0.5021, 0.0049, 0.6082], ["Si", 0.6675, 0.3405, 0.6075], ["Si", 0.8338, 0.6712, 0.606], ["Si", 0.836, 0.1687, 0.6062], ["C", 0.1658, 0.6664, 0.5937], ["C", 0.334, 0.0005, 0.5947], ["C", 0.1702, 0.1676, 0.5948], ["C", 0.3335, 0.5016, 0.5946], ["C", 0.4997, 0.8367, 0.5937], ["C", 0.5006, 0.3361, 0.5931], ["C", 0.6676, 0.6709, 0.5928], ["C", 0.8352, 0.0021, 0.5927], ["C", 0.6682, 0.1717, 0.5941], ["C", 0.834, 0.5037, 0.5933], ["C", 0.0015, 0.8356, 0.5933], ["C", 0.0022, 0.3346, 0.5933], ["Si", 0.1664, 0.6666, 0.5518], ["Si", 0.3334, 0.9999, 0.5523], ["Si", 0.1677, 0.1667, 0.5524], ["Si", 0.333, 0.4999, 0.5521], ["Si", 0.4996, 0.8341, 0.5518], ["Si", 0.4997, 0.3334, 0.5517], ["Si", 0.6669, 0.6676, 0.5513], ["Si", 0.8338, 0.0001, 0.5514], ["Si", 0.6665, 0.1675, 0.5519], ["Si", 0.8332, 0.5005, 0.5515], ["Si", 0.0004, 0.8337, 0.5517], ["Si", 0.0006, 0.3334, 0.5516], ["C", 0.1667, 0.5, 0.5378], ["C", 0.3333, 0.8333, 0.5378], ["C", 0.1667, 1.0, 0.5378], ["C", 0.3333, 0.3333, 0.5378], ["C", 0.5, 0.6667, 0.5378], ["C", 0.5, 0.1667, 0.5378], ["C", 0.6667, 0.5, 0.5378], ["C", 0.8333, 0.8333, 0.5378], ["C", 0.6667, 1.0, 0.5378], ["C", 0.8333, 0.3333, 0.5378], ["C", 0.0, 0.6667, 0.5378], ["C", 0.0, 0.1667, 0.5378], ["Si", 0.1667, 0.5, 0.4958], ["Si", 0.3333, 0.8333, 0.4958], ["Si", 0.1667, 1.0, 0.4958], ["Si", 0.3333, 0.3333, 0.4958], ["Si", 0.5, 0.6667, 0.4958], ["Si", 0.5, 0.1667, 0.4958], ["Si", 0.6667, 0.5, 0.4958], ["Si", 0.8333, 0.8333, 0.4958], ["Si", 0.6667, 1.0, 0.4958], ["Si", 0.8333, 0.3333, 0.4958], ["Si", 0.0, 0.6667, 0.4958], ["Si", 0.0, 0.1667, 0.4958], ["C", 0.1667, 0.6667, 0.4819], ["C", 0.3333, 0.0, 0.4819], ["C", 0.1667, 0.1667, 0.4819], ["C", 0.3333, 0.5, 0.4819], ["C", 0.5, 0.8333, 0.4819], ["C", 0.5, 0.3333, 0.4819], ["C", 0.6667, 0.6667, 0.4819], ["C", 0.8333, 0.0, 0.4819], ["C", 0.6667, 0.1667, 0.4819], ["C", 0.8333, 0.5, 0.4819], ["C", 0.0, 0.8333, 0.4819], ["C", 0.0, 0.3333, 0.4819], ["Si", 0.1667, 0.6667, 0.44], ["Si", 0.3333, 0.0, 0.44], ["Si", 0.1667, 0.1667, 0.44], ["Si", 0.3333, 0.5, 0.44], ["Si", 0.5, 0.8333, 0.44], ["Si", 0.5, 0.3333, 0.44], ["Si", 0.6667, 0.6667, 0.44], ["Si", 0.8333, 0.0, 0.44], ["Si", 0.6667, 0.1667, 0.44], ["Si", 0.8333, 0.5, 0.44], ["Si", 0.0, 0.8333, 0.44], ["Si", 0.0, 0.3333, 0.44], ["C", 1.0, 0.5, 0.4262], ["C", 0.1667, 0.8333, 0.4262], ["C", 0.0, 0.0, 0.4262], ["C", 0.1667, 0.3333, 0.4262], ["C", 0.3333, 0.6667, 0.4262], ["C", 0.3333, 0.1667, 0.4262], ["C", 0.5, 0.5, 0.4262], ["C", 0.6667, 0.8333, 0.4262], ["C", 0.5, 1.0, 0.4262], ["C", 0.6667, 0.3333, 0.4262], ["C", 0.8333, 0.6667, 0.4262], ["C", 0.8333, 0.1667, 0.4262], ["Si", 1.0, 0.5, 0.3842], ["Si", 0.1667, 0.8333, 0.3842], ["Si", 0.0, 0.0, 0.3842], ["Si", 0.1667, 0.3333, 0.3842], ["Si", 0.3333, 0.6667, 0.3842], ["Si", 0.3333, 0.1667, 0.3842], ["Si", 0.5, 0.5, 0.3842], ["Si", 0.6667, 0.8333, 0.3842], ["Si", 0.5, 1.0, 0.3842], ["Si", 0.6667, 0.3333, 0.3842], ["Si", 0.8333, 0.6667, 0.3842], ["Si", 0.8333, 0.1667, 0.3842], ["C", 0.1667, 0.6667, 0.3702], ["C", 0.3333, 0.0, 0.3702], ["C", 0.1667, 0.1667, 0.3702], ["C", 0.3333, 0.5, 0.3702], ["C", 0.5, 0.8333, 0.3702], ["C", 0.5, 0.3333, 0.3702], ["C", 0.6667, 0.6667, 0.3702], ["C", 0.8333, 0.0, 0.3702], ["C", 0.6667, 0.1667, 0.3702], ["C", 0.8333, 0.5, 0.3702], ["C", 0.0, 0.8333, 0.3702], ["C", 0.0, 0.3333, 0.3702], ["H", 0.1667, 0.6667, 0.3465], ["H", 0.3333, 0.0, 0.3465], ["H", 0.1667, 0.1667, 0.3465], ["H", 0.3333, 0.5, 0.3465], ["H", 0.5, 0.8333, 0.3465], ["H", 0.5, 0.3333, 0.3465], ["H", 0.6667, 0.6667, 0.3465], ["H", 0.8333, 0.0, 0.3465], ["H", 0.6667, 0.1667, 0.3465], ["H", 0.8333, 0.5, 0.3465], ["H", 0.0, 0.8333, 0.3465], ["H", 0.0, 0.3333, 0.3465], ["Si", 0.0, 0.4986, 0.0005], ["Si", 0.1634, 0.8319, 0.0006], ["Si", 0.9996, 0.9989, 0.0003], ["Si", 0.1686, 0.3295, 0.9999], ["Si", 0.3299, 0.6603, 0.999], ["Si", 0.3318, 0.1631, 0.9998], ["Si", 0.5002, 0.4968, 0.9988], ["Si", 0.6645, 0.8311, 0.0003], ["Si", 0.4937, 0.9932, 0.0002], ["Si", 0.6638, 0.3302, 0.001], ["Si", 0.8321, 0.667, 0.9999], ["Si", 0.832, 0.1623, 0.001], ["C", 0.1654, 0.665, 0.0135], ["C", 0.3308, 0.997, 0.0144], ["C", 0.1657, 0.1636, 0.0142], ["C", 0.3334, 0.4967, 0.0137], ["C", 0.4973, 0.829, 0.0137], ["C", 0.4987, 0.3307, 0.0139], ["C", 0.665, 0.6648, 0.0136], ["C", 0.832, 0.9971, 0.0139], ["C", 0.664, 0.1624, 0.0136], ["C", 0.8323, 0.4987, 0.0135], ["C", 0.9979, 0.8319, 0.0143], ["C", 0.0002, 0.3311, 0.0135], ["Si", 0.1666, 0.6664, 0.0556], ["Si", 0.3328, 0.9995, 0.0559], ["Si", 0.1667, 0.1661, 0.0558], ["Si", 0.3337, 0.4995, 0.0555], ["Si", 0.4992, 0.8321, 0.0556], ["Si", 0.4995, 0.333, 0.0557], ["Si", 0.666, 0.6661, 0.0556], ["Si", 0.8331, 0.9994, 0.0559], ["Si", 0.6658, 0.1656, 0.0558], ["Si", 0.8332, 0.5001, 0.0557], ["Si", 0.9996, 0.8333, 0.0559], ["Si", 0.0004, 0.333, 0.0557], ["C", 0.1667, 0.5, 0.0696], ["C", 0.3333, 0.8333, 0.0696], ["C", 0.1667, 1.0, 0.0696], ["C", 0.3333, 0.3333, 0.0696], ["C", 0.5, 0.6667, 0.0696], ["C", 0.5, 0.1667, 0.0696], ["C", 0.6667, 0.5, 0.0696], ["C", 0.8333, 0.8333, 0.0696], ["C", 0.6667, 1.0, 0.0696], ["C", 0.8333, 0.3333, 0.0696], ["C", 0.0, 0.6667, 0.0696], ["C", 0.0, 0.1667, 0.0696], ["Si", 0.1667, 0.5, 0.1116], ["Si", 0.3333, 0.8333, 0.1116], ["Si", 0.1667, 1.0, 0.1116], ["Si", 0.3333, 0.3333, 0.1116], ["Si", 0.5, 0.6667, 0.1116], ["Si", 0.5, 0.1667, 0.1116], ["Si", 0.6667, 0.5, 0.1116], ["Si", 0.8333, 0.8333, 0.1116], ["Si", 0.6667, 1.0, 0.1116], ["Si", 0.8333, 0.3333, 0.1116], ["Si", 0.0, 0.6667, 0.1116], ["Si", 0.0, 0.1667, 0.1116], ["C", 0.1667, 0.6667, 0.1256], ["C", 0.3333, 0.0, 0.1256], ["C", 0.1667, 0.1667, 0.1256], ["C", 0.3333, 0.5, 0.1256], ["C", 0.5, 0.8333, 0.1256], ["C", 0.5, 0.3333, 0.1256], ["C", 0.6667, 0.6667, 0.1256], ["C", 0.8333, 0.0, 0.1256], ["C", 0.6667, 0.1667, 0.1256], ["C", 0.8333, 0.5, 0.1256], ["C", 0.0, 0.8333, 0.1256], ["C", 0.0, 0.3333, 0.1256], ["Si", 0.1667, 0.6667, 0.1675], ["Si", 0.3333, 0.0, 0.1675], ["Si", 0.1667, 0.1667, 0.1675], ["Si", 0.3333, 0.5, 0.1675], ["Si", 0.5, 0.8333, 0.1675], ["Si", 0.5, 0.3333, 0.1675], ["Si", 0.6667, 0.6667, 0.1675], ["Si", 0.8333, 0.0, 0.1675], ["Si", 0.6667, 0.1667, 0.1675], ["Si", 0.8333, 0.5, 0.1675], ["Si", 0.0, 0.8333, 0.1675], ["Si", 0.0, 0.3333, 0.1675], ["C", 1.0, 0.5, 0.1813], ["C", 0.1667, 0.8333, 0.1813], ["C", 0.0, 0.0, 0.1813], ["C", 0.1667, 0.3333, 0.1813], ["C", 0.3333, 0.6667, 0.1813], ["C", 0.3333, 0.1667, 0.1813], ["C", 0.5, 0.5, 0.1813], ["C", 0.6667, 0.8333, 0.1813], ["C", 0.5, 1.0, 0.1813], ["C", 0.6667, 0.3333, 0.1813], ["C", 0.8333, 0.6667, 0.1813], ["C", 0.8333, 0.1667, 0.1813], ["Si", 1.0, 0.5, 0.2233], ["Si", 0.1667, 0.8333, 0.2233], ["Si", 0.0, 0.0, 0.2233], ["Si", 0.1667, 0.3333, 0.2233], ["Si", 0.3333, 0.6667, 0.2233], ["Si", 0.3333, 0.1667, 0.2233], ["Si", 0.5, 0.5, 0.2233], ["Si", 0.6667, 0.8333, 0.2233], ["Si", 0.5, 1.0, 0.2233], ["Si", 0.6667, 0.3333, 0.2233], ["Si", 0.8333, 0.6667, 0.2233], ["Si", 0.8333, 0.1667, 0.2233], ["C", 0.1667, 0.6667, 0.2372], ["C", 0.3333, 0.0, 0.2372], ["C", 0.1667, 0.1667, 0.2372], ["C", 0.3333, 0.5, 0.2372], ["C", 0.5, 0.8333, 0.2372], ["C", 0.5, 0.3333, 0.2372], ["C", 0.6667, 0.6667, 0.2372], ["C", 0.8333, 0.0, 0.2372], ["C", 0.6667, 0.1667, 0.2372], ["C", 0.8333, 0.5, 0.2372], ["C", 0.0, 0.8333, 0.2372], ["C", 0.0, 0.3333, 0.2372], ["H", 0.1667, 0.6667, 0.261], ["H", 0.3333, 0.0, 0.261], ["H", 0.1667, 0.1667, 0.261], ["H", 0.3333, 0.5, 0.261], ["H", 0.5, 0.8333, 0.261], ["H", 0.5, 0.3333, 0.261], ["H", 0.6667, 0.6667, 0.261], ["H", 0.8333, 0.0, 0.261], ["H", 0.6667, 0.1667, 0.261], ["H", 0.8333, 0.5, 0.261], ["H", 0.0, 0.8333, 0.261], ["H", 0.0, 0.3333, 0.261], ["N", 0.151, 0.8182, 0.6466], ["Ti", 0.6662, 0.5359, 0.668], ["O", 0.8327, 0.0454, 0.7997], ["O", 0.5305, 0.9146, 0.8024], ["O", 0.6998, 0.2363, 0.806], ["O", 0.8321, 0.2367, 0.7559], ["O", 0.0097, 0.671, 0.9178], ["O", 0.6662, 0.3601, 0.6439], ["N", 0.1122, 0.5702, 0.6951], ["N", 0.6612, 0.9858, 0.9162], ["O", 0.7669, 0.7192, 0.801], ["N", 0.4315, 0.6015, 0.7931], ["O", 0.9684, 0.279, 0.6977], ["Ti", 0.3295, 0.4988, 0.9342], ["O", 0.8075, 0.151, 0.8675], ["Ti", 0.6456, 0.1305, 0.8851], ["O", 0.0373, 0.9927, 0.8053], ["O", 0.6642, 0.8537, 0.6426], ["Ti", 0.476, 0.7681, 0.7734], ["O", 0.42, 0.0923, 0.7038], ["O", 0.1814, 0.3218, 0.9635], ["Ti", 0.3434, 0.0083, 0.9366], ["O", 0.992, 0.1522, 0.9159], ["O", 0.5201, 0.0209, 0.6455], ["Ti", 0.9253, 0.4302, 0.6807], ["Ti", 0.9642, 0.4159, 0.7732], ["Ti", 0.6834, 0.0108, 0.6619], ["O", 0.9843, 0.4484, 0.8667], ["O", 0.8302, 0.6785, 0.6431], ["N", 0.3215, 0.8204, 0.9175], ["O", 0.8272, 0.5313, 0.6918], ["Ga", 0.2757, 0.4273, 0.7781], ["Ga", 0.3883, 0.9299, 0.8239], ["O", 0.0227, 0.3378, 0.8041], ["Ga", 0.1585, 0.6336, 0.9344], ["O", 0.9459, 0.8023, 0.7553], ["O", 0.9438, 0.5374, 0.7456], ["Ti", 0.0659, 0.9759, 0.729], ["O", 0.2379, 0.0198, 0.7523], ["Ga", 0.6283, 0.7968, 0.7176], ["N", 0.3347, 0.1607, 0.9617], ["Ti", 0.8749, 0.9055, 0.7798], ["O", 0.4906, 0.1526, 0.9161], ["Ga", 0.8302, 0.3255, 0.9485], ["O", 0.4908, 0.9865, 0.8628], ["O", 0.6848, 0.5593, 0.7462], ["Ti", 0.7904, 0.4573, 0.8837], ["Ti", 0.4979, 0.8224, 0.9351], ["N", 0.712, 0.9762, 0.7009], ["Ti", 0.3823, 0.9713, 0.7349], ["O", 0.8333, 0.8274, 0.9197], ["Ti", 0.9959, 0.8128, 0.9353], ["O", 0.4722, 0.974, 0.964], ["O", 0.9998, 0.0036, 0.9636], ["Ti", 0.2292, 0.7269, 0.6696], ["O", 0.5295, 0.3743, 0.6919], ["O", 0.9565, 0.5479, 0.8036], ["N", 0.6486, 0.2984, 0.8645], ["O", 0.075, 0.235, 0.855], ["Ga", 0.503, 0.3237, 0.9387], ["O", 0.8349, 0.6817, 0.9636], ["O", 0.3062, 0.7776, 0.7597], ["O", 0.3716, 0.1757, 0.645], ["Ti", 0.2484, 0.6364, 0.7287], ["Ti", 0.5676, 0.2625, 0.8243], ["O", 0.1584, 0.3216, 0.6444], ["Ga", 0.2333, 0.0873, 0.792], ["O", 0.6699, 0.8173, 0.7602], ["O", 0.6444, 0.6511, 0.6963], ["O", 0.8348, 0.1599, 0.6425], ["O", 0.205, 0.2498, 0.7955], ["Ti", 0.4577, 0.4787, 0.7173], ["N", 0.3836, 0.0977, 0.8139], ["O", 0.8171, 0.314, 0.9093], ["Ti", 0.5899, 0.5666, 0.7814], ["O", 0.326, 0.8234, 0.7048], ["Ti", 0.8212, 0.999, 0.9336], ["O", 0.4147, 0.407, 0.7548], ["O", 0.5256, 0.518, 0.6424], ["N", 0.2395, 0.7576, 0.8421], ["O", 0.9945, 0.4906, 0.9634], ["Ti", 0.6568, 0.6389, 0.9329], ["Ga", 0.0004, 0.8415, 0.6618], ["Ti", 0.5173, 0.2087, 0.673], ["O", 0.9933, 0.9906, 0.6437], ["O", 0.1547, 0.8341, 0.9641], ["Ga", 0.6902, 0.0881, 0.7845], ["O", 0.9767, 0.8137, 0.7019], ["Ga", 0.0499, 0.6081, 0.8421], ["O", 0.3294, 0.6782, 0.6439], ["Ti", 0.1204, 0.2596, 0.6827], ["O", 0.6651, 0.8379, 0.9633], ["N", 0.4338, 0.6548, 0.7288], ["Ti", 0.1686, 0.1681, 0.9355], ["Ti", 0.8641, 0.6351, 0.7294], ["O", 0.7117, 0.2368, 0.6891], ["O", 0.2813, 0.3986, 0.7012], ["N", 0.3219, 0.6469, 0.961], ["Ti", 0.0221, 0.1778, 0.8165], ["O", 0.6648, 0.4879, 0.913], ["N", 0.6111, 0.4457, 0.8088], ["Ti", 0.8092, 0.5847, 0.8177], ["O", 0.9829, 0.4833, 0.6429], ["O", 0.5599, 0.0313, 0.7495], ["Ga", 0.3249, 0.8207, 0.8777], ["O", 0.8315, 0.1625, 0.9641], ["O", 0.9643, 0.0412, 0.7483], ["Ga", 0.7798, 0.1582, 0.7182], ["O", 0.1665, 0.4789, 0.9136], ["N", 0.5097, 0.4941, 0.9604], ["O", 0.3198, 0.3171, 0.9169], ["N", 0.8716, 0.6136, 0.8559], ["O", 0.1602, 0.992, 0.9195], ["N", 0.502, 0.6602, 0.9169], ["Ti", 0.9847, 0.288, 0.8822], ["O", 0.6681, 0.3275, 0.964], ["O", 0.1506, 0.4699, 0.7565], ["O", 0.1219, 0.1026, 0.6975]]}, "definitions": "The barrier for holes is the channel's valence edge less the insulator's, and that for electrons is the insulator's conduction edge less the channel's. By our own rule, the glass's valence edge passes over one filled level for every 20 anions, which in oxides usually puts it 0.2 to 0.7 eV under the highest, and with nitrogen can put it further. Its conduction edge passes over up to as many empty levels that are spread over fewer than ten atoms.", "run_times": ["r²SCAN and HSE06 on the channel's crystal (8 atoms): 8 s on 16 vCPUs (Intel Xeon).", "melt, quench and vibrations of the glass with PET-MAD, 6 runs (110 atoms): 1,100 to 2,588 s each on 4 vCPUs (AMD EPYC, Intel Xeon).", "r²SCAN relaxation of the glass in the DFT code, 6 runs (110 atoms): 147 to 599 s each on 16 vCPUs (Intel Xeon).", "levels of the glass in the DFT code, once with HSE06 and twice with dielectric-dependent PBE0, 6 runs (110 atoms): 507 to 855 s each on 16 vCPUs (Intel Xeon).", "melt and quench of the insulator on the channel with PET-MAD, 10 runs (286 atoms): 1,445 to 2,382 s each on 16 vCPUs (AMD EPYC).", "r²SCAN relaxation of the stack in the DFT code, 10 runs (382 atoms): 236 to 511 s each on 16 vCPUs (Intel Xeon)."]}